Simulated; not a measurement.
{"formula": "BiSnF5", "space_group": "C2/c", "property": "refractive index and optical absorption", "method": {"name": "r²SCAN with spin–orbit coupling, by independent particles, with the shift that would give HSE06's gap without the coupling, and without excitons, local fields or phonons", "program": "dft", "known_error": "In our tests it missed 15 measured gaps of compounds of Tl, Pb or Bi by 0.4 eV on average, mostly too low, and eight refractive indices were 4% too high."}, "notes": ["Each transition is smeared by 0.1 eV, which limits how well an onset is placed.", "The remaining notes are on the crystal's structure and ground state.", "Without spin–orbit coupling, the gap in r²SCAN of a compound of Pb, Bi or Po can be far wider than the real one, as it is in PbTe and Bi₂Te₃.", "With spin–orbit coupling a gap in r²SCAN is usually too narrow, so it needn't be nearer the real one than the gap without."], "structure": {"cell": {"a": 9.002, "b": 7.538, "c": 8.737, "beta": 109.06}, "sites": [["Bi", "4a", 0, 0, 0], ["Sn", "4e", 0, 0.4839, 0.25], ["F", "4e", 0, 0.9211, 0.25], ["F", "8f", 0.0535, 0.2822, 0.108], ["F", "8f", 0.256, 0.07, 0.5847]], "relaxed_in": "r²SCAN", "starting_structure": "a calculated one from the Alexandria database"}, "values": {"refractive_index_at_long_wavelengths": 1.76, "electronic_permittivity": 3.1, "refractive_index_at_589_nm": 1.83, "refractive_index_at_589_nm_by_polarisation": {"along b": 1.79, "at 20° from a": 1.83, "at 39° from c": 1.87}, "birefringence_at_long_wavelengths": 0.068, "birefringence_at_589_nm": 0.079, "abbe_number": 14, "onset_of_direct_absorption_at_1_per_μm_eV": 3.34, "onset_above_band_gap_eV": 0.01, "onset_of_direct_absorption_at_10_per_μm_eV": 3.81, "direct_absorption_at_589_nm_per_μm": 0, "efficiency_of_an_ideal_solar_cell_0.5_μm_thick_by_direct_absorption_percent": 2.0}, "ground_state": {"method": "r²SCAN", "program": "dft", "energy_above_hull_meV_per_atom": 92, "magnetic_order": "none"}, "notes_on_the_results": {"notes": ["Every transition is moved up by 0.61 eV, which without the coupling would make the least direct gap 4.20 eV, as in HSE06. The coupling narrows r²SCAN's least direct gap by 0.86 eV, to 2.73 eV, which the shift makes 3.34 eV. It narrows r²SCAN's band gap by 0.82 eV, and the same change turns the 4.15 eV in HSE06 into 3.33 eV.", "All polarisations reach 1 per μm together, at 3.34 eV.", "Up to 10 eV, the mean ε₂, smoothed, has peaks of 3.3 at 4.7 eV, 3.1 at 5.9 eV and 2.8 at 8.1 eV.", "Without the coupling, by the same functional and shift, absorption would reach 1 per μm at 4.20 eV, which is 0.05 eV above its band gap of 4.15 eV; the spread between polarisations would be 0.35 eV; the index at 589 nm would be 1.77; the Abbe number would be 20.3; a film's efficiency would be 0.0%."]}, "run_times": {"this_property": ["r²SCAN single point (14 atoms, 36 k-points): 11 s on 4 vCPUs (AMD EPYC).", "HSE06 single point with band energies (14 atoms, 30 k-points, bands at 7 k-points): 21 s on 16 vCPUs (AMD EPYC).", "r²SCAN+SOC single point with band energies (14 atoms, 36 k-points, with a search for the band edges over many further k-points): 14 s on 16 vCPUs (AMD EPYC).", "r²SCAN+SOC single point with independent-particle optics (14 atoms, 48 k-points, 1,296-point k-mesh for the optics, 110 empty bands): 94 min on 16 vCPUs (AMD EPYC).", "r²SCAN single point with independent-particle optics (14 atoms, 48 k-points, 1,296-point k-mesh for the optics, 55 empty bands): 2.3 min on 16 vCPUs (AMD EPYC).", "r²SCAN single point with independent-particle optics (14 atoms, 60 k-points, 55 empty bands): 7.3 min on 4 vCPUs (AMD EPYC).", "Together these used 26 vCPU-hours."]}}